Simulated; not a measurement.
{"material": "amorphous Hf₉₅Al₅ oxynitride with 48% N", "family": "amorphous high-κ oxides", "design": {"base": "Hf", "second": "Al", "second_percent": 5, "third": null, "third_percent": 0, "fourth": null, "fourth_percent": 0, "nitrogen": 48}, "nominal_atomic_percent": {"Al": 1.93, "Hf": 36.64, "N": 29.49, "O": 31.94}, "method": "The learned potential PET-MAD-S 1.6 cooled 6 melts of about 101 atoms (starting temperature 4000 to 4500 K) at 89 to 300 K/ps, with its pressure corrected to DFT's, to 45% of their starting temperature, and then to 300 K in a few ps. r²SCAN+rVV10 then relaxed each glass's atoms and volume at 0 K. Springs kept the hot anions from pairing. So fast a quench leaves more disorder than a real glass has, and the composition may really crystallise or unmix. VASP then calculated the cells in r²SCAN+rVV10 at one k-point, without spin. A cell counts as relaxed if no force is over 0.15 eV/Å. A learned potential proposes how the ions follow a strain or a field, and directions in which it slides are pinned. That can leave one cell's modulus a fifth too high. The moduli are Voigt's averages, an upper bound. Neighbours are counted within 1.32 times the cation's usual distance to its three nearest anions, and their means are over the cations. The mean bond length averages each kind of bond's median. The formation energy is from the elements' crystals and molecules, whose runs had their own cutoff and k-meshes, with no correction. The electrons' responses are plain r²SCAN's. The spectrum is of independent electrons on a finer mesh, with the empty bands raised by HSE06's shift. Tauc's line is fitted where α is 30,000 to 200,000 per cm, and no gap is given where it ends well below the cells' lowest transitions. The index is at 633 nm, from ε∞ in a finite field, with that spectrum's dispersion.", "check_against_measurements": {"summary": "Against measurements on dense films and bulk glasses of oxides and oxynitrides, this method's mean error, and its root-mean-square error in a change, were: density 1% low and 5% (45 cases); Young's modulus 18% low and 21% (29 cases); index 1% high and 3% (34 cases); dielectric constant κ 3% low and 37% (76 cases); Tauc gap 13% low and 23% (31 cases, and 1 with no value). Over amorphous materials of all sorts, they were 1% high and 2% for 50 bond lengths, and 1% high and 13% for 53 coordination numbers. No formation energy or thermal conductivity was compared.", "properties": {"density": {"bar": "met", "least_change_taken_as_resolved": "12%"}, "Young's modulus": {"bar": "missed, with an error in a change of 21% (23% among films), against a bar of 11% and 64% for predicting no change", "least_change_taken_as_resolved": "26%"}, "refractive index": {"bar": "missed, with an error in a change of 4.1% among films, against a bar of 3.5% and 19% for predicting no change", "least_change_taken_as_resolved": "7%"}, "dielectric constant κ": {"bar": "missed, with an error in a change of 37% (45% among films), against a bar of 15% and 90% for predicting no change", "least_change_taken_as_resolved": "57%"}, "Tauc gap": {"bar": "missed, with an error in a change of 23%, against a bar of 9% and 39% for predicting no change", "least_change_taken_as_resolved": "26%"}, "mean bond length": {"bar": "missed, with an error in a change of 2.7% among films, against a bar of 2% and 22% for predicting no change", "least_change_taken_as_resolved": "4%"}, "mean coordination number": {"bar": "missed, with an error in a change of 13% (15% among films), against a bar of 10% and 69% for predicting no change", "least_change_taken_as_resolved": "17%"}}}, "density_g_per_cm3": {"mean": 9.874, "standard_error": 0.06, "cells": 6}, "youngs_modulus_gpa": {"mean": 165.47, "standard_error": 2.633, "cells": 6}, "refractive_index": {"mean": 2.448, "standard_error": 0.012, "cells": 4}, "static_dielectric_constant": {"mean": 25.274, "standard_error": 1.471, "cells": 4}, "tauc_gap_ev": {"mean": 3.363, "standard_error": 0.037, "cells": 4}, "mean_coordination": {"mean": 5.863, "standard_error": 0.063, "cells": 6}, "mean_bond_length_angstrom": {"mean": 2.124, "standard_error": 0.004, "cells": 6}, "formation_energy_ev_per_atom": {"mean": -2.707, "standard_error": 0.011, "cells": 6}, "reuss_lower_bound_on_youngs_modulus_gpa": 141.467, "neighbours": {"Al": {"N": {"number": 2.417, "median_distance_angstrom": 1.898}, "O": {"number": 2.25, "median_distance_angstrom": 1.882}}, "Hf": {"N": {"number": 3.032, "median_distance_angstrom": 2.136}, "O": {"number": 2.896, "median_distance_angstrom": 2.133}}, "N": {"Al": {"number": 0.163, "median_distance_angstrom": 1.898}, "Hf": {"number": 3.764, "median_distance_angstrom": 2.136}}, "O": {"Al": {"number": 0.14, "median_distance_angstrom": 1.882}, "Hf": {"number": 3.316, "median_distance_angstrom": 2.133}}}, "spectrum": {"note": "Near and below the gap it includes the defect states that so fast a quench leaves.", "photon_energy_ev": [2.4, 2.9, 3.4, 3.9, 4.4, 4.9, 5.4, 5.9, 6.4], "epsilon_2": [0.0, 0.0, 0.012, 0.615, 1.891, 3.413, 4.676, 5.689, 6.03]}, "notes_on_the_results": {"remarks": ["2 of the 6 melts showed Bragg peaks at first, and ended amorphous only when cooled again, faster.", "HSE06's highest filled and lowest empty levels at Γ, which may be a defect's, lie 3.60, 3.46, 3.46, 3.53 eV apart in the cells. It puts the six levels on each side of the gap 0.80 eV further apart, on average, than r²SCAN does.", "Tauc's line is fitted to the cells' mean r²SCAN spectrum of independent electrons, raised by that much, where α is 30,000 to 200,000 cm⁻¹. α first reaches 10,000 cm⁻¹ at 3.60 eV and 100,000 cm⁻¹ at 4.25 eV.", "The cells' own indices are 2.473, 2.418, 2.438, 2.464, and those cells' mean density is 9.842 g/cm³."]}, "run_times": ["melt and quench on the learned potential PET-MAD-S 1.6 (with VASP's single points, to correct its pressure), 6 runs (96 to 104 atoms): 6,501 to 12,705 s each on 4 vCPUs (AMD EPYC).", "r²SCAN+rVV10 relaxation in VASP, 6 runs (96 to 104 atoms): 348 to 1,387 s each on 16 vCPUs (AMD EPYC, Intel Xeon).", "r²SCAN response to a field in VASP, 4 runs (96 to 101 atoms): 888 to 7,275 s each on 16 vCPUs (AMD EPYC, Intel Xeon).", "r²SCAN+rVV10 force constants in VASP, 4 runs (96 to 101 atoms): 873 to 3,834 s each on 16 vCPUs (AMD EPYC).", "r²SCAN+rVV10 elastic constants in VASP, 6 runs (96 to 104 atoms): 841 to 2,433 s each on 16 vCPUs (AMD EPYC, Intel Xeon).", "HSE06 levels in VASP, 4 runs (96 to 101 atoms): 178 to 362 s each on 16 vCPUs (AMD EPYC, Intel Xeon).", "r²SCAN optical spectrum in VASP, 4 runs (96 to 101 atoms): 485 to 1,380 s each on 16 vCPUs (AMD EPYC, Intel Xeon)."]}